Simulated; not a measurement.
{"molecule": "AsBr", "what": "The cross section and rate for the ionisation of arsenic monobromide by electrons, with its polarisability, in the gas", "formula": "AsBr", "about": "Each species is calculated as one molecule in vacuum, in its lowest form found. Molecules are chosen to fill series, and some have never been made.", "series": ["The ions of MBr, in the gas", "The ions of AsX, in the gas", "The ions of AsOₙBr, in the gas", "The ions of AsHₙBr, in the gas", "The ions of AsFₙBr, in the gas", "The ions of AsClₙBr, in the gas", "The ions of AsBrₙ, in the gas"], "method": {"structure": "The lowest form found of the neutral, a triplet, from starts that the learned potential OrbMol-v2 proposed. It was relaxed in ωB97X-D3(BJ), in PySCF.", "cross_section": "The binary-encounter-Bethe (BEB) model of Kim and Rudd (Phys. Rev. A 50, 3954), a formula with no fitted constant, on the binding and kinetic energies of Hartree–Fock orbitals from PySCF 2.15.1. Those are in def2-TZVP. The level with the largest share (92%) of the orbital that ωB97X-D3(BJ)'s ion lacks is moved to ωB97M-V's vertical ionisation energy, as is any that lies above that, and the others keep Hartree–Fock's energies, which are often too deep. The rates depend strongly on those levels, so they're rougher than the peak. It's the total over all the ions that a collision gives, but leaves out excitation followed by autoionisation. Orbitals of like energies are listed together. Atoms beyond Ne have that basis uncontracted, and SBKJC core potentials, after Huo and Kim (Chem. Phys. Lett. 319, 576). Ionisation from those cores is left out.", "on_G₀W₀'s_levels": "The same sum, on ωB97X-D3(BJ)'s orbitals in that basis, with their binding energies from PySCF's G₀W₀ (density-fitted, by analytic continuation), and with no level moved. Each estimates a band of the photoelectron spectrum, without spin–orbit coupling, though beyond about 20 eV a real band often breaks up into satellites. Levels that DFT puts deeper than 40 eV only keep DFT's energies, and are marked so. A level's make-up is Löwdin's, in the free atoms' orbitals. Each spin has levels of its own, which only roughly stand for the ion's multiplets.", "dipole_and_polarisability": "ωB97M-V without its VV10 term, in PySCF, with all electrons in x2c-TZVPPall and diffuse functions. The polarisability is the electronic part alone, from the dipole in small static fields."}, "checks_against_measurements": ["On 13 measured peak cross sections of main-group molecules (etchants, CO2 and halides of Si, Ga, Ge and Sn), BEB on Hartree–Fock's levels is off by a mean of 1.54 Å² (20.6%), and it misses the limits that were set beforehand (20% in values, 50% in their differences, and 85% of those with the right sign). Its mean signed error is -9.8%, and its largest is 3.71 Å². Its differences between related molecules are 38% off, and 10 of the 11 that are clearly not zero have the right sign. On those 13, BEB on G₀W₀'s levels is off by 22.7%, and misses the limits too. On 7 more (alcohols, oxides of nitrogen and C2H2), which are too few to judge, the two are off by 12.5% and 20.6%, or 16.1% and 19.5% with a rough value for SiMe4.", "The rates, and the cross sections away from the peak, aren't checked.", "On 240 measured photoelectron bands up to 20 eV, of 50 small closed-shell molecules with no metal (matched in order), G₀W₀ is off by a mean of 0.24 eV (1.6%) and at most 1.0 eV, which passes the limit of 3% that was set beforehand. On 58 measured first bands of closed shells, many with heavy atoms, G₀W₀ is off by a mean of 0.15 eV (1.3%) and at most 0.5 eV, which passes the limit of 3% that was set beforehand. Radicals' aren't checked.", "On 16 measured polarisabilities (of hydrides, halides, three metallocenes and OsO4), ωB97M-V is off by a mean of 0.31 Å³ (3.6%), which passes the limit of 6% that was set beforehand, as do its trends. It had no case like this one, so this counts as unchecked."], "vertical_ionisation_energy_eV": {"ωB97M-V": 8.82, "PBE0-D3(BJ)": 8.88, "r²SCAN-D4": 8.91, "B2GP-PLYP-D3(BJ)": 8.77, "CCSD(T)": 8.8}, "Hartree–Fock_orbitals_[binding_eV,kinetic_eV,electrons]": [[9.5, 16.4, 2, "moved to the ionisation energy"], [11.6, 16.9, 2], [11.9, 16.4, 1], [12.6, 17.1, 1], [12.7, 15.3, 2], [18.1, 12.1, 1], [22.2, 11.9, 1], [28.5, 12.3, 2]], "BEB_cross_section_Å²": {"10 eV": 0.307, "12 eV": 0.87, "15 eV": 2.4, "20 eV": 4.51, "30 eV": 6.87, "50 eV": 8.23, "70 eV": 8.14, "100 eV": 7.46, "200 eV": 5.43, "500 eV": 2.98, "1000 eV": 1.76}, "its_peak": {"eV": 56, "Å²": 8.28}, "BEB_rate_coefficient_for_Maxwellian_electrons_m³_per_s": {"kT = 2 eV": {"value": 4.7e-16, "with_the_methods'_highest_and_lowest_ionisation_energies": [4.5e-16, 4.9e-16]}, "kT = 3 eV": {"value": 3.2e-15, "with_the_methods'_highest_and_lowest_ionisation_energies": [3.1e-15, 3.2e-15]}, "kT = 5 eV": {"value": 1.7e-14, "with_the_methods'_highest_and_lowest_ionisation_energies": [1.7e-14, 1.7e-14]}, "kT = 10 eV": {"value": 7.3e-14, "with_the_methods'_highest_and_lowest_ionisation_energies": [7.3e-14, 7.4e-14]}}, "on_G₀W₀'s_levels": {"G₀W₀_levels_[binding_eV,kinetic_eV,electrons,make-up]": [[9.0, 16.1, 2, "75% As 4p, 24% Br 4p"], [11.3, 16.8, 2, "91% Br 4p"], [11.9, 16.2, 3, "67% Br 4p, 26% As 4p"], [12.5, 17.3, 1, "56% Br 4p, 30% As 4p"], [17.5, 12.1, 1, "72% As 4s"], [19.2, 12.1, 1, "76% As 4s"], [24.7, 12.5, 2, "83% Br 4s"]], "BEB_cross_section_Å²": {"10 eV": 0.232, "12 eV": 0.829, "15 eV": 2.5, "20 eV": 4.7, "30 eV": 7.24, "50 eV": 8.64, "70 eV": 8.52, "100 eV": 7.79, "200 eV": 5.66, "500 eV": 3.09, "1000 eV": 1.82}, "its_peak": {"eV": 56, "Å²": 8.68}, "BEB_rate_coefficient_for_Maxwellian_electrons_m³_per_s": {"kT = 2 eV": 4.6e-16, "kT = 3 eV": 3.2e-15, "kT = 5 eV": 1.8e-14, "kT = 10 eV": 7.7e-14}, "agreement": "Its first level, at 9.05 eV, is 1% above ωB97M-V's vertical ionisation energy without its spin–orbit shift. Its peak is 5% above that on Hartree–Fock's levels, and its rate at kT = 3 eV is within 1% of theirs."}, "in_ωB97M-V": {"dipole_moment_D": 1.19, "mean_polarisability_Å³": 7.98}, "atoms_in_ωB97X-D3(BJ)_Å": "As 0.000 0.000 0.000; Br 1.442 -0.524 -1.692", "run_times": ["ωB97X-D3(BJ) relaxations of a neutral species, with its vibrations, and its single points in four functionals and with spin–orbit coupling, and its ions at that structure, its Hartree–Fock orbitals and its dipole in small fields, in PySCF (2 atoms): 171 s on 4 vCPUs (AMD EPYC).", "ωB97X-D3(BJ) single points of a neutral and its cation, with the neutral's Hartree–Fock orbitals and G0W0 levels, in PySCF (2 atoms): 31 s on 4 vCPUs (AMD EPYC)."]}